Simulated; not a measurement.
{"formula": "Ti4Mo2C3P3", "space_group": "C2/c", "property": "relaxed structure and formation energy", "method": {"name": "r²SCAN", "program": "dft", "known_error": "On compounds other than oxides and halides in our tests, it missed measured formation enthalpies by 0.06 eV per atom and volumes by 1.6% on average. Its competing phases and elements may have used any of our builds. Put on one zero, their energies agreed within 0.13 meV per atom in nine of ten, but about one magnetic run in fifty ended in another state."}, "notes": ["A learned potential took the relaxation's first steps, and DFT finished it. No distortion of lower symmetry was looked for, except any that an order of spins or orbitals brings, so the crystal may be unstable against one.", "The hull is built from a list of measured and predicted phases of these elements, in the same method. Most of those were relaxed by a learned potential and then loosely by DFT, which in a few left the potential's cell as it was.", "In our tests the cohesive energies of 22 transition metals missed by 0.4 eV per atom on average, and a compound carries its elements' errors in proportion.", "The states at the Fermi level are averaged over about 0.1 eV.", "A label such as Ti1 counts that element's sites, in the structure's order.", "The formation energy is relative to ω-Ti (lower in r²SCAN than its usual form), bcc Mo, graphite and black P (measured enthalpies usually start from red P or else from white P, which lies higher).", "Our list of phases has no other structure of this formula, so none was compared."], "structure": {"cell": {"a": 9.578, "b": 5.548, "c": 11.717, "beta": 105.79}, "sites": [["Ti", "8f", 0.1171, 0.0821, 0.102], ["Ti", "8f", 0.2153, 0.0844, 0.398], ["Mo", "8f", 0.0534, 0.415, 0.9052], ["C", "4c", 0.25, 0.25, 0], ["C", "8f", 0.0856, 0.2432, 0.5], ["P", "4e", 0, 0.9149, 0.25], ["P", "8f", 0.1661, 0.4172, 0.2506]], "relaxed_in": "r²SCAN", "before_relaxation": {"source": "a calculated one from the Open Quantum Materials Database", "space_group": "C2/c", "cell": {"a": 9.569, "b": 5.537, "c": 11.792, "beta": 105.7}, "sites": [["Ti", "8f", 0.1171, 0.082, 0.1017], ["Ti", "8f", 0.2154, 0.0845, 0.3983], ["Mo", "8f", 0.0537, 0.4147, 0.9047], ["C", "4c", 0.25, 0.25, 0], ["C", "8f", 0.085, 0.2446, 0.5], ["P", "4e", 0, 0.9165, 0.25], ["P", "8f", 0.1668, 0.4169, 0.2505]]}}, "values": {"formation_energy_eV_per_atom": -0.931, "energy_above_hull_meV_per_atom": 14, "cohesive_energy_eV_per_atom": 6.18, "band_gap_eV": 0.0, "states_at_fermi_level_per_eV_per_atom": 0.34, "unenhanced_sommerfeld_coefficient_mJ_per_K2_per_mol_of_atoms": 0.79, "density_g_per_cm3": 5.68, "volume_Å3_per_atom": 12.48, "magnetic_order": "none", "dimensions_of_bonding": 3, "is_polar": false, "nearest_neighbours_Å": {"Mo–C": 2.12, "Ti–C": 2.13, "Ti–P": 2.48}, "neighbours": {"Ti1 and Ti2": "3 C at 2.13 to 2.18 Å, 3 P at 2.48 to 2.50 Å, 4 Mo at 2.89 to 3.22 Å and 6 Ti at 2.94 to 3.34 Å [TiC₃P₃ octahedron, angles 80 to 95°]", "Mo": "3 C (1 at 2.12, 1 at 2.17 and 1 at 2.18 Å), 3 P (1 at 2.52, 1 at 2.53 and 1 at 2.56 Å), 1 Mo at 2.85 Å and 8 Ti at 2.89 to 3.22 Å [MoC₃P₃ octahedron, angles 77 to 98°]", "C1": "2 Mo at 2.12 Å and 4 Ti at 2.18 Å", "C2": "4 Ti (1 at 2.13, 1 at 2.14 and 2 at 2.18 Å) and 2 Mo at 2.17 and 2.18 Å", "P1 and P2": "4 Ti at 2.48 to 2.50 Å and 2 Mo at 2.52 to 2.56 Å"}, "lowest_mixture_of_other_formulas": [{"formula": "TiC", "space_group": "Fm-3m", "share_of_atoms": 0.5, "formation_energy_eV_per_atom": -0.98, "structure_is_from": "the Materials Project"}, {"formula": "MoP", "space_group": "P-6m2", "share_of_atoms": 0.333, "formation_energy_eV_per_atom": -0.709, "structure_is_from": "the Materials Project"}, {"formula": "TiP", "space_group": "P6_3/mmc", "share_of_atoms": 0.167, "formation_energy_eV_per_atom": -1.314, "structure_is_from": "the Materials Project"}], "energy_above_that_mixture_meV_per_atom": 14}, "notes_on_the_results": {"notes": ["Through its 3 C and 3 P, each Ti shares a face with 1 Ti, edges with 5 Ti and 4 Mo, and corners with 5 Ti (Ti–C/P–Ti 136 to 180°) and 4 Mo. Through its 3 C and 3 P, Mo shares a face with 1 Mo, edges with 8 Ti and 1 Mo, and corners with 8 Ti and 1 Mo (Mo–C–Mo 180°).", "No lower state came from starting with parallel or opposed spins."]}, "run_times": {"relaxation_and_ground_state": ["The learned potential PET-MAD, first guess at the structure, which DFT may not use (24 atoms): 12 s on 4 vCPUs (Intel Xeon).", "r²SCAN single point (24 atoms, 32 k-points, spin-polarised): 21 s on 4 vCPUs (AMD EPYC).", "r²SCAN single point, 10 runs: from 10 s (24 atoms, 120 k-points, light settings) to 45 s (48 atoms, 60 k-points, spin-polarised, light settings) on 16 vCPUs (AMD EPYC), summing to 3.8 min.", "r²SCAN relaxation (24 atoms, 144 k-points, 5 steps): 19 s on 16 vCPUs (AMD EPYC).", "r²SCAN single point with band energies (24 atoms, 144 k-points, bands at 219 k-points): 22 s on 16 vCPUs (AMD EPYC).", "Together these used 73 vCPU-minutes."]}}